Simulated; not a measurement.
{"formula": "MoMn3Ga2C2", "space_group": "P3m1", "property": "plasma frequency and Fermi velocity", "method": {"name": "r²SCAN", "program": "The DFT code and BoltzTraP2 26.3.1", "known_error": "In our tests on 28 metals, its plasma frequencies missed the measured ones by 13% in the median and were mostly too high, most of all in the magnets Fe and FeSn, at 1.7 and 2.6 times the measured."}, "notes": ["BoltzTraP2 interpolated the bands from 122 irreducible k-points. The sums over the Fermi surface are at 300 K, without spin–orbit coupling. The plasma frequency is Drude's, unscreened. All electrons are taken to have one mean free path λ, which isn't calculated. Correlations that make electrons heavier are left out.", "These are the figures of the magnetic order that is given, and can change much with that order.", "The remaining notes are on the crystal's structure and ground state.", "r²SCAN can give a metal moments that are too large, or that the real one lacks, and can choose the wrong order."], "caution": "The crystal's structure or ground state is in some doubt; see the notes after the results.", "structure": {"cell": {"a": 2.94, "c": 12.626}, "sites": [["Mo", "1a", 0, 0, 0], ["Mn", "1a", 0, 0, 0.3324], ["Mn", "1b", "1/3", "2/3", 0.4968], ["Mn", "1b", "1/3", "2/3", 0.8196], ["Ga", "1a", 0, 0, 0.6587], ["Ga", "1b", "1/3", "2/3", 0.1704], ["C", "1c", "2/3", "1/3", 0.4151], ["C", "1c", "2/3", "1/3", 0.9006]], "relaxed_in": "r²SCAN", "starting_structure": "a calculated one from the Open Quantum Materials Database"}, "values": {"plasma_frequency_eV": 2.32, "rms_fermi_velocity_1e5_m_per_s": 2.3, "resistivity_times_mean_free_path_1e-16_ohm_m2": 25.9, "lowest_plasma_frequency_eV": 1.22, "highest_plasma_frequency_eV": 2.7, "resistivity_times_mean_free_path_along_best_axis_1e-16_ohm_m2": 19.9, "resistivity_times_mean_free_path_along_worst_axis_1e-16_ohm_m2": 64.6}, "ground_state": {"method": "r²SCAN", "program": "dft", "energy_above_hull_meV_per_atom": 34, "magnetic_order": "antiferromagnetic", "kind_of_order_is_decided_in_this_method": false}, "notes_on_the_results": {"notes": ["The plasma frequency is 2.70 eV in the ab plane and 1.22 along c, with a root mean square of 2.32. On their own k-mesh, these sums have 0.46 states per eV and atom at the Fermi level.", "The resistivity times λ is 19.9 × 10⁻¹⁶ Ω m² in the ab plane and 64.6 along c, with a harmonic mean of 25.9.", "The remaining notes are on the crystal's structure and ground state.", "The magnetic order is undecided, since the lowest states are too close to rank with confidence."]}, "run_times": {"this_property": ["r²SCAN single point with band energies, 3 runs (16 atoms, 578 k-points, spin-polarised): from 21 s (bands at 60 k-points) to 56 s (bands at 320 k-points) on 16 vCPUs (AMD EPYC), summing to 2.0 min.", "BoltzTraP2, band interpolation and Boltzmann transport, 2 runs (16 atoms, 18 bands): 5 s (60 irreducible k-points) and 5 s (122 irreducible k-points) on 4 vCPUs (AMD EPYC).", "Together these used 32 vCPU-minutes."]}}